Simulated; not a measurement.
{"formula": "BaP4O11", "space_group": "P2_1/c", "property": "band gap", "method": {"name": "HSE06, without phonons or spin–orbit coupling, but for the values that name the coupling", "program": "dft"}, "notes": ["Coordinates of k are in the reciprocal axes of the conventional cell."], "caution": "The crystal's structure or ground state is in some doubt; see the notes after the results.", "values": {"band_gap_eV": 7.15, "gap_type": "direct", "valence_top_at": "Γ", "conduction_bottom_at": "Γ", "least_direct_gap_eV": 7.15, "band_gap_with_spin_orbit_eV": 7.15}, "structure": {"cell": {"a": 9.377, "b": 12.836, "c": 13.034, "beta": 133.67}, "sites": [["Ba", "4e", 0.0379, 0.0178, 0.2688], ["P", "4e", 0.3391, 0.2119, 0.9199], ["P", "4e", 0.3831, 0.6657, 0.6108], ["P", "4e", 0.3882, 0.6676, 0.2748], ["P", "4e", 0.4964, 0.0008, 0.6922], ["O", "4e", 0.1919, 0.2042, 0.3435], ["O", "4e", 0.2141, 0.6108, 0.4842], ["O", "4e", 0.2225, 0.6141, 0.2401], ["O", "4e", 0.306, 0.5187, 0.0467], ["O", "4e", 0.287, 0.1005, 0.8943], ["O", "4e", 0.3104, 0.7495, 0.6557], ["O", "4e", 0.3173, 0.5217, 0.7697], ["O", "4e", 0.4585, 0.0963, 0.7552], ["O", "4e", 0.4814, 0.2373, 0.089], ["O", "4e", 0.4592, 0.0967, 0.2071], ["O", "4e", 0.5057, 0.7352, 0.5966]], "relaxed_in": "r²SCAN", "starting_structure": "a calculated one from the Materials Project"}, "ground_state": {"method": "r²SCAN", "program": "dft", "energy_above_hull_meV_per_atom": 5, "band_gap_eV": 6.1, "magnetic_order": "none"}, "notes_on_the_results": {"notes": ["The valence bands are as high at the zone-boundary point k = (0.5, 0, 0), to within 0.01 eV.", "Spin–orbit coupling doesn't change the gap in r²SCAN on this structure, and so is taken not to change HSE06's.", "The remaining notes are on the crystal's structure and ground state.", "Learned potentials relaxed some other structures of this formula and put them higher, and DFT didn't calculate them, so one may still be lower."], "on_the_method": {"known_error": "In our tests on 19 crystals other than halides to which it gave over 6 eV, HSE06 missed the measured gap, mostly an edge of absorption, by 0.65 eV on average, and was usually too narrow."}}, "run_times": {"this_property": ["HSE06 single point with band energies (64 atoms, 4 k-points, bands at 4 k-points): 44 s on 32 vCPUs (AMD EPYC).", "r²SCAN+SOC single point with band energies (64 atoms, 8 k-points, with a search for the band edges over many further k-points): 62 s on 16 vCPUs (AMD EPYC).", "Together these used 40 vCPU-minutes.", "Of these, the runs added for a study of the band edges with spin–orbit coupling (methods run: r²SCAN+SOC) used 17 vCPU-minutes.", "A calculation may also rest on runs that weren't added for it."]}}